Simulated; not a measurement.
{"formula": "CsIn(HPO4)2", "space_group": "P-1", "property": "relaxed structure and formation energy", "method": {"name": "r²SCAN", "program": "dft", "known_error": "On oxides and halides in our tests, it missed measured formation enthalpies by 0.07 eV per atom and volumes by 1% on average. Its competing phases and elements may have used any of our builds. Put on one zero, their energies agreed within 0.13 meV per atom in nine of ten, but about one magnetic run in fifty ended in another state."}, "notes": ["A learned potential took the relaxation's first steps, and DFT finished it. No distortion of lower symmetry was looked for, except any that an order of spins or orbitals brings, so the crystal may be unstable against one.", "The hull is built from a list of measured and predicted phases of these elements, in the same method. Most of those were relaxed by a learned potential and then loosely by DFT, which in a few left the potential's cell as it was.", "A label such as Cs1 counts that element's sites, in the structure's order.", "Our list of phases has no other structure of this formula, so none was compared.", "The gap in r²SCAN is typically 20 to 30% too narrow, by our tests."], "values": {"formation_energy_eV_per_atom": -2.11, "energy_above_hull_meV_per_atom": 0, "cohesive_energy_eV_per_atom": 4.77, "band_gap_eV": 4.92, "gap_is_direct": false, "least_direct_gap_eV": 4.94, "density_g_per_cm3": 3.96, "volume_Å3_per_atom": 13.17, "magnetic_order": "none", "dimensions_of_bonding": 3, "is_polar": false, "nearest_neighbours_Å": {"H–O": 0.99, "P–O": 1.5, "In–O": 2.1, "Cs–O": 2.98}, "neighbours": {"Cs1": "12 O at 2.98 to 3.66 Å [2 more O at 3.93 Å]", "Cs2": "11 O at 3.02 to 3.62 Å [2 more O at 3.86 to 3.97 Å]", "In1 and In2": "6 O at 2.10 to 2.19 Å [InO₆ octahedron, angles 83 to 94°]", "H1, H2 and H3": "1 O at 0.99 to 1.00 Å, facing 1 O at 1.59 to 1.74 Å (O–H···O 172 to 176°)", "P1, P2 and P3": "4 O at 1.50 to 1.60 Å", "O1, O2 and O8": "1 P at 1.52 to 1.54 Å, 1 In at 2.10 to 2.17 Å (P–O–In 132 to 134°) and 1 Cs at 2.98 to 3.24 Å", "O3 and O9": "1 H at 0.99 to 1.00 Å, 1 P at 1.59 to 1.60 Å and 2 Cs at 3.14 to 3.34 Å", "O4": "1 H at 0.99 Å, 1 P at 1.59 Å and 2 Cs at 3.15 and 3.66 Å", "O5": "1 P at 1.52 Å, 1 In at 2.13 Å (P–O–In 157°) and 2 Cs at 3.55 and 3.62 Å", "O6": "1 P at 1.54 Å, 1 In at 2.19 Å (P–O–In 123°) and 3 Cs (1 at 3.38, 1 at 3.52 and 1 at 3.58 Å)", "O7": "1 P at 1.50 Å and 1 In at 2.11 Å (P–O–In 149°)", "O10, O11 and O12": "1 P at 1.52 to 1.54 Å, 1 In at 2.10 to 2.18 Å (P–O–In 131 to 143°) and 1 Cs at 3.39 to 3.51 Å"}, "shortest_distances_of_other_pairs_Å": {"Cs–P": 3.71}, "lowest_mixture_of_other_formulas": [{"formula": "CsInP2O7", "space_group": "P2_1/c", "share_of_atoms": 0.786, "formation_energy_eV_per_atom": -2.39, "structure_is_from": "the Materials Project"}, {"formula": "H2O", "space_group": "Cmc2_1", "share_of_atoms": 0.214, "formation_energy_eV_per_atom": -1.045, "structure_is_from": "the Materials Project"}], "energy_above_that_mixture_meV_per_atom": -8}, "structure": {"cell": {"a": 7.411, "b": 9.13, "c": 9.836, "alpha": 65.46, "beta": 70.35, "gamma": 69.65}, "sites": [["Cs", "1a", 0, 0, 0], ["Cs", "2i", 0.1313, 0.1674, 0.5301], ["In", "1h", 0.5, 0.5, 0.5], ["In", "2i", 0.2982, 0.2834, 0.0501], ["H", "2i", 0.1155, 0.7299, 0.7438], ["H", "2i", 0.2292, 0.5443, 0.2814], ["H", "2i", 0.4339, 0.958, 0.7728], ["P", "2i", 0.0453, 0.4479, 0.7752], ["P", "2i", 0.409, 0.8796, 0.2331], ["P", "2i", 0.4092, 0.6546, 0.7833], ["O", "2i", 0.0559, 0.3772, 0.2144], ["O", "2i", 0.0974, 0.3195, 0.9238], ["O", "2i", 0.1034, 0.6194, 0.2549], ["O", "2i", 0.223, 0.7843, 0.7192], ["O", "2i", 0.2183, 0.4593, 0.6373], ["O", "2i", 0.2453, 0.0418, 0.2113], ["O", "2i", 0.3361, 0.5271, 0.9306], ["O", "2i", 0.3466, 0.748, 0.3854], ["O", "2i", 0.4039, 0.0784, 0.7574], ["O", "2i", 0.4471, 0.419, 0.3399], ["O", "2i", 0.4616, 0.8209, 0.0978], ["O", "2i", 0.4923, 0.2367, 0.1946]], "relaxed_in": "r²SCAN", "before_relaxation": {"source": "a calculated one from the Open Quantum Materials Database", "space_group": "P-1", "cell": {"a": 7.33, "b": 9.062, "c": 9.727, "alpha": 65.59, "beta": 70.14, "gamma": 69.69}, "sites": [["Cs", "1a", 0, 0, 0], ["Cs", "2i", 0.1388, 0.1624, 0.5321], ["In", "1h", 0.5, 0.5, 0.5], ["In", "2i", 0.2963, 0.2835, 0.0496], ["H", "2i", 0.1095, 0.7272, 0.7384], ["H", "2i", 0.2403, 0.5435, 0.2831], ["H", "2i", 0.4365, 0.9562, 0.7707], ["P", "2i", 0.042, 0.4438, 0.7735], ["P", "2i", 0.4014, 0.8792, 0.2371], ["P", "2i", 0.4041, 0.6579, 0.7842], ["O", "2i", 0.0533, 0.3756, 0.2214], ["O", "2i", 0.0898, 0.3172, 0.927], ["O", "2i", 0.1118, 0.6223, 0.2543], ["O", "2i", 0.218, 0.7854, 0.7156], ["O", "2i", 0.2199, 0.4472, 0.6351], ["O", "2i", 0.2347, 0.043, 0.215], ["O", "2i", 0.3314, 0.5312, 0.9364], ["O", "2i", 0.3326, 0.7488, 0.3924], ["O", "2i", 0.4071, 0.0807, 0.7541], ["O", "2i", 0.4442, 0.421, 0.3374], ["O", "2i", 0.4526, 0.8184, 0.1001], ["O", "2i", 0.4968, 0.2285, 0.197]]}}, "notes_on_the_results": {"notes": ["Through its 6 O, each In shares corners with 6 P. Through its 4 O, each P shares corners with 3 In. That count leaves out Cs.", "The formation energy is relative to bcc Cs, tetragonal In, H₂ molecules, black P (measured enthalpies usually start from red P or else from white P, which lies higher) and O₂ molecules.", "No moments survive from a start with parallel spins.", "The band gap is indirect, from the zone-boundary point k = (0, 0, 0.5) to Γ. The least direct gap lies at Γ. Here k is in the reciprocal axes of the conventional cell."]}, "run_times": {"relaxation_and_ground_state": ["The learned potential PET-MAD, first guess at the structure, which DFT may not use (42 atoms): 23 s on 4 vCPUs (AMD EPYC).", "r²SCAN single point, 2 runs (42 atoms): 21 s (3×3×3 k-mesh, spin-polarised) and 23 s (80 k-points) on 16 vCPUs (AMD EPYC).", "r²SCAN relaxation (42 atoms, 3×3×3 k-mesh, 6 steps): 28 s on 16 vCPUs (AMD EPYC).", "r²SCAN single point with band energies, 2 runs (42 atoms, 3×3×3 k-mesh): 15 s (bands at 14 k-points) and 49 s (bands at 93 k-points) on 16 vCPUs (AMD EPYC).", "Together these used 38 vCPU-minutes."]}}